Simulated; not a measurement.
{"property": "segregation of a dopant, solute or vacancy to a planar fault", "host": "Zr", "host_structure": "hcp", "fault": "I2 stacking fault on (0 0 0 1)", "guest": "V on a site of Zr", "series": ["Guests on sites of Zr at the I2 stacking fault on (0 0 0 1) in hcp Zr"], "definition": "A segregation energy is that of the cell with the guest at a site, less that with it at the reference, 11.6 Å from the fault's middle. A negative one means that the fault binds the guest.", "method": "r²SCAN, with plane waves and PAW, in a fixed periodic cell of 120 sites, in which the faults lie 26 Å apart and the guest 11.2 Å from its images. The learned potential PET-MAD, which knows no charge, relaxed 12 starts, with the guest or its neighbours pushed off each site. r²SCAN relaxed every atom, from each ideal site, keeping each start's symmetry. The plane waves faded out smoothly about a cutoff of 390 eV, with Gaussian smearing of 0.2 eV, and energies are taken to zero width. It was relaxed on 3×3×1 k-points, and its energy is on 6×6×2. The DFT code's search for lower electronic states ran on each final structure, on the coarser mesh, and included magnetic ones. PBEsol and RPBE repeated the main sites as single points on r²SCAN's structures, at 360 and 360 eV. The structures were scaled by 0.986 for PBEsol and 1.007 for RPBE, which brings the pure host to that functional's own volume. There is no spin–orbit coupling, and no vibration or temperature. Neighbours are listed out to 3.89 Å, or to 1.22 times the nearest one's distance if that is more.", "known_errors": "No segregation energy has been checked directly. The changes that they imply in an intrinsic fault's energy missed their check against four measured alloys of Cu and Ag, with 5 to 10% of solute: all fell, as measured, but the median error was 75% (8 mJ/m²), and the three of Cu fell too far. Wider or longer cells, or denser k-meshes, moved the energies of ten substitutional solutes in nonmagnetic elemental metals by 0.005 eV (5%) on average, and at most by 0.02. Larger cells weren't tried in compounds. A search with three times the starts and no symmetry changed one of 13 cases drawn at random, none of them an interstitial, by over 0.01 eV. That was Ni in TiN, by 0.06, which can leave its site in several directions. A metal's expansion is an estimate, corrected by the finer mesh's stress and a guessed stiffness, and can differ by 0.05 Å from its relaxed structure's.", "doubts": ["Some of these results are doubtful; see the notes after them."], "segregation_energy_on_the_site_nearest_the_fault's_middle_eV": {"r2SCAN": -0.109, "PBEsol": -0.042, "RPBE": -0.047}, "agreement": "The methods agree on the sign. They span 0.067, or 102% of their mean size.", "lowest_site_near_the_fault": {"height_ang": -3.88, "segregation_energy_eV": {"r2SCAN": -0.123, "PBEsol": -0.077, "RPBE": -0.085}}, "sites": [{"height_ang": -1.29, "segregation_energy_eV": {"r2SCAN": -0.109, "PBEsol": -0.042, "RPBE": -0.047}, "r2SCAN": {"without_the_guest": {"stacking": "cubic", "neighbours_ang": "6 Zr at 3.195, 6 Zr at 3.245"}, "neighbours_ang": "2 Zr at 3.123, 3 Zr at 3.135, 1 Zr at 3.151, 4 Zr at 3.208, 2 Zr at 3.214", "move_off_the_site_ang": 0.01, "moment_muB": 2.37, "segregation_on_the_coarser_mesh_eV": -0.129}}, {"height_ang": -3.88, "segregation_energy_eV": {"r2SCAN": -0.123, "PBEsol": -0.077, "RPBE": -0.085}, "r2SCAN": {"without_the_guest": {"stacking": "hexagonal", "neighbours_ang": "6 Zr at 3.195, 6 Zr at 3.245"}, "neighbours_ang": "2 Zr at 3.110, 2 Zr at 3.119, 2 Zr at 3.126, 2 Zr at 3.210, 2 Zr at 3.221, 2 Zr at 3.235", "move_off_the_site_ang": 0.01, "moment_muB": 2.51, "segregation_on_the_coarser_mesh_eV": -0.139}}, {"height_ang": -9.04, "segregation_energy_eV": {"r2SCAN": 0.003}, "r2SCAN": {"without_the_guest": {"stacking": "hexagonal", "neighbours_ang": "6 Zr at 3.185, 6 Zr at 3.245"}, "neighbours_ang": "1 Zr at 3.080, 1 Zr at 3.099, 2 Zr at 3.106, 2 Zr at 3.128, 2 Zr at 3.196, 2 Zr at 3.214, 2 Zr at 3.244", "move_off_the_site_ang": 0.04, "moment_muB": 2.44, "segregation_on_the_coarser_mesh_eV": -0.002}}, {"height_ang": -11.62, "role": "the reference", "stands_at_eV": 0.0, "r2SCAN": {"without_the_guest": {"stacking": "hexagonal", "neighbours_ang": "6 Zr at 3.187, 6 Zr at 3.245"}, "neighbours_ang": "2 Zr at 3.075, 4 Zr at 3.135, 2 Zr at 3.167, 2 Zr at 3.206, 2 Zr at 3.273", "move_off_the_site_ang": 0.07, "moment_muB": 2.44}}], "change_in_the_fault's_energy_for_each_percent_of_those_sites_mJ_per_m2": {"about": "It's an estimate for dilute guests spread at random, with no segregation. One part sums the energies on the 4 atomic planes of Zr nearest the fault, and is uncertain by about 0.4, from the reference alone. The other is from the clean fault's energies in the DFT code under biaxial strains of ±2%, as each per cent changes the lattice by −0.104%, taken as alike along all axes.", "r2SCAN": -9.0, "its_parts": {"from_the_sites": -8.1, "from_the_lattice": -0.9}}, "relaxation_volume_at_the_reference_from_the_cell's_pressure_r2SCAN_ang3": -7.3, "clean_fault_r2SCAN": {"energy_mJ_per_m2": 286, "expansion_along_the_normal_ang": 0.04, "volume_for_each_site_ang3": 23.54}, "perfect_crystal_r2SCAN": {"space_group": "P6_3/mmc (194)", "unstrained_cell_to_which_the_indices_refer": {"a_ang": 3.245, "b_ang": 3.245, "c_ang": 5.155, "alpha": 90.0, "beta": 90.0, "gamma": 120.0}, "bulk_modulus_at_fixed_shape_and_sites_GPa": 95}, "structures_r2SCAN": {"about": "The atoms are those nearest the guest, in Å from it, with z along the fault's normal.", "cell_ang": [[9.734, -5.62, 0.0], [0.0, 11.24, 0.0], [-1.622, -0.937, 25.819]], "at_a_height_of_-1.29_ang": ["V 0.000 0.000 0.000", "Zr 0.017 -1.834 2.528", "Zr -1.579 0.932 2.528", "Zr 1.576 -0.910 -2.552", "Zr 0.000 1.820 -2.552", "Zr -1.576 -0.910 -2.555", "Zr 1.618 0.934 2.537", "Zr 1.601 2.779 -0.012", "Zr 3.207 -0.003 -0.012", "Zr -1.606 -2.778 -0.014", "Zr -3.209 -0.002 -0.014", "Zr 1.610 -2.781 -0.014", "Zr -1.604 2.785 -0.014", "Zr -3.245 -1.874 2.590", "Zr 3.279 -1.874 2.591", "Zr 0.016 3.777 2.591", "Zr 3.268 1.887 -2.602", "Zr 0.001 -3.773 -2.604", "Zr -3.267 1.887 -2.604", "Zr 0.004 0.003 -5.156", "Zr -1.602 -0.925 5.149", "Zr 1.633 -0.926 5.150", "Zr 0.015 1.877 5.150", "Zr -1.609 -4.658 2.568", "Zr -4.839 0.935 2.568", "Zr 1.644 -4.659 2.570", "Zr -3.213 3.754 2.570", "Zr 4.853 -0.943 -2.585", "Zr 1.610 4.674 -2.585", "Zr 3.245 -3.731 -2.586"], "at_the_reference": ["V 0.000 0.000 0.000", "Zr -1.529 -0.882 2.517", "Zr -1.525 -0.881 -2.521", "Zr 1.647 -0.871 2.519", "Zr 0.069 1.862 2.519", "Zr 1.647 -0.870 -2.524", "Zr 0.070 1.862 -2.524", "Zr -1.525 -2.776 -0.004", "Zr -3.166 0.068 -0.004", "Zr 1.636 -2.757 -0.004", "Zr -1.570 2.795 -0.004", "Zr 1.702 2.796 -0.004", "Zr 3.272 0.076 -0.004", "Zr 0.062 -3.737 2.581", "Zr -3.205 1.922 2.581", "Zr 0.064 -3.737 -2.587", "Zr -3.204 1.923 -2.587", "Zr 3.333 1.924 2.584", "Zr 3.334 1.925 -2.590", "Zr 0.058 0.033 5.109", "Zr 0.062 0.036 -5.121", "Zr -4.791 -0.894 2.567", "Zr -3.170 -3.702 2.567", "Zr -4.784 -2.762 -0.004", "Zr 3.292 -3.701 2.563", "Zr -1.559 4.702 2.563", "Zr 3.294 -3.700 -2.567", "Zr -1.557 4.703 -2.567", "Zr 0.064 -5.608 -0.004", "Zr -4.825 2.860 -0.004"]}, "notes_on_the_results": {"doubts": ["In PBEsol the largest moments at the main sites are 1.53, 1.46 and 1.61 μB, unlike r²SCAN's, so its energies are of another magnetic state."]}, "run_times": ["r²SCAN relaxation of the perfect crystal, in the DFT code (2 atoms): 15 s on 8 vCPUs (AMD EPYC).", "r²SCAN relaxation of a fault, with single points of it and of the perfect crystal, in the DFT code (10 atoms): 122 s on 16 vCPUs (AMD EPYC).", "a search of a guest's sites and forms on the learned potential PET-MAD (120 atoms): 23 s on 16 vCPUs (AMD EPYC).", "r²SCAN runs of the wide cell without a guest, in the DFT code, 2 runs (120 atoms): 194 to 317 s each on 16 vCPUs (AMD EPYC 9755).", "r²SCAN relaxation and single point of a guest at one site, in the DFT code, 4 runs (120 atoms): 2,061 to 5,072 s each on 16 vCPUs (Intel Xeon, Intel Xeon 6975P-C).", "PBEsol search for the perfect crystal's volume, in the DFT code (2 atoms): 27 s on 8 vCPUs (Intel Xeon).", "PBEsol single points on r²SCAN's structures, in the DFT code, 3 runs (120 atoms): 872 to 972 s each on 16 vCPUs (Intel Xeon 6975P-C).", "RPBE search for the perfect crystal's volume, in the DFT code (2 atoms): 25 s on 8 vCPUs (Intel Xeon).", "RPBE single points on r²SCAN's structures, in the DFT code, 3 runs (120 atoms): 771 to 1,527 s each on 16 vCPUs (AMD EPYC, AMD EPYC 9755, Intel Xeon)."]}